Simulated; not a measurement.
{"formula": "Ca3MoO6", "space_group": "P2_1/c", "property": "band gap under pressure", "method": {"name": "r²SCAN, from cells of slightly less and more volume with the shape and atoms relaxed, at 0 K", "program": "dft", "known_error": "In our tests of r²SCAN on nine mostly stiff crystals without moments, the gap's dE/d ln V was on average 1.0 eV from the measured one and its dE/dP 7 meV per GPa, though a soft crystal's error per GPa can be many times that."}, "notes": ["The remaining notes are on the crystal's structure and ground state.", "The gap in r²SCAN is typically 20 to 30% too narrow, by our tests."], "caution": "Some of these results are doubtful; see the notes after them.", "structure": {"cell": {"a": 5.513, "b": 5.811, "c": 9.677, "beta": 124.51}, "sites": [["Ca", "2a", 0, 0, 0], ["Ca", "4e", 0.2262, 0.0601, 0.7433], ["Mo", "2d", 0.5, 0, 0.5], ["O", "4e", 0.1657, 0.1753, 0.4492], ["O", "4e", 0.2607, 0.725, 0.4279], ["O", "4e", 0.3914, 0.054, 0.2753]], "relaxed_in": "r²SCAN", "starting_structure": "a calculated one from the Alexandria database"}, "values": {"gap_slope_with_pressure_meV_per_GPa": 11.1, "gap_slope_with_log_volume_eV": -1.45, "least_direct_gap_slope_with_log_volume_eV": -0.77, "hydrostatic_bulk_modulus_GPa": 130}, "ground_state": {"method": "r²SCAN", "program": "dft", "energy_above_hull_meV_per_atom": 8, "band_gap_eV": 2.78, "magnetic_order": "none"}, "notes_on_the_results": {"notes": ["With 2% less and more volume (steps of 0.02 in ln V), and the shape and atoms relaxed, the pressure changes by +2.72 and −2.48 GPa, which is a bulk modulus of 130 GPa. Each 1% of volume changes a by 0.33%, b by 0.27% and c by 0.40%, and the angles too.", "The r²SCAN gap changes by +29 meV when squeezed and by −29 meV when stretched, so dE/d ln V is −1.45 eV and dE/dP is 11.1 meV per GPa.", "The least direct gap changes by +15 meV when squeezed and by −15 meV when stretched, so its dE/d ln V is −0.77 eV and its dE/dP is 5.9 meV per GPa.", "A slope of under 1 eV in the volume is within the method's error, so even its sign is unsure.", "The remaining notes are on the crystal's structure and ground state.", "The crystal lies 8 meV per atom above another structure of this formula, one from Alexandria in space group R-3."]}, "run_times": {"this_property": ["r²SCAN relaxation in a fixed cell, 7 runs (20 atoms, 150 k-points): from 15 s (2 steps) to 22 s (5 steps) on 16 vCPUs (AMD EPYC), summing to 2.2 min.", "r²SCAN single point with band energies, 3 runs (20 atoms, 36 k-points, bands at 56 k-points): 10 s each on 16 vCPUs (AMD EPYC), summing to 30 s.", "Together these used 43 vCPU-minutes."]}}